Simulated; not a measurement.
{"material": "amorphous B₄₃P₂₉Si₂₈ oxide", "family": "silicate glasses and oxynitrides", "design": {"base": "B", "second": "Si", "second_percent": 28, "third": "P", "third_percent": 29, "fourth": null, "fourth_percent": 0, "nitrogen": 0}, "nominal_atomic_percent": {"B": 14.68, "O": 65.87, "P": 9.9, "Si": 9.56}, "method": "One cell of this glass, which learned potentials quenched from the melt and DFT then relaxed. One cell's values scatter about the glass's. Springs kept the hot anions from pairing. So fast a quench leaves more disorder than a real glass has, and the composition may really crystallise or unmix. VASP then calculated the cells in r²SCAN+rVV10 at one k-point, without spin. A cell counts as relaxed if no force is over 0.15 eV/Å. A learned potential proposes how the ions follow a strain or a field, and directions in which it slides are pinned. That can leave one cell's modulus a fifth too high. The moduli are Voigt's averages, an upper bound. Neighbours are counted within 1.32 times the cation's usual distance to its three nearest anions, and their means are over the cations. The mean bond length averages each kind of bond's median. The formation energy is from the elements' crystals and molecules, whose runs had their own cutoff and k-meshes, with no correction. The electrons' responses are plain r²SCAN's. The spectrum is of independent electrons on a finer mesh, with the empty bands raised by HSE06's shift. Tauc's line is fitted where α is 30,000 to 200,000 per cm, and no gap is given where it ends well below the cells' lowest transitions. The index is at 633 nm, from ε∞ in a finite field, with that spectrum's dispersion.", "check_against_measurements": {"summary": "Against measurements on dense films and bulk glasses of oxides and oxynitrides, this method's mean error, and its root-mean-square error in a change, were: density 1% low and 5% (45 cases); Young's modulus 18% low and 21% (29 cases); index 1% high and 3% (34 cases); dielectric constant κ 3% low and 37% (76 cases); Tauc gap 13% low and 23% (31 cases, and 1 with no value). Over amorphous materials of all sorts, they were 1% high and 2% for 50 bond lengths, and 1% high and 13% for 53 coordination numbers. No formation energy or thermal conductivity was compared.", "properties": {"density": {"bar": "met", "least_change_taken_as_resolved": "12%"}, "Young's modulus": {"bar": "missed, with an error in a change of 21% (23% among films), against a bar of 11% and 64% for predicting no change", "least_change_taken_as_resolved": "26%"}, "refractive index": {"bar": "missed, with an error in a change of 4.1% among films, against a bar of 3.5% and 19% for predicting no change", "least_change_taken_as_resolved": "7%"}, "dielectric constant κ": {"bar": "missed, with an error in a change of 37% (45% among films), against a bar of 15% and 90% for predicting no change", "least_change_taken_as_resolved": "57%"}, "Tauc gap": {"bar": "missed, with an error in a change of 23%, against a bar of 9% and 39% for predicting no change", "least_change_taken_as_resolved": "26%"}, "mean bond length": {"bar": "missed, with an error in a change of 2.7% among films, against a bar of 2% and 22% for predicting no change", "least_change_taken_as_resolved": "4%"}, "mean coordination number": {"bar": "missed, with an error in a change of 13% (15% among films), against a bar of 10% and 69% for predicting no change", "least_change_taken_as_resolved": "17%"}}}, "atoms_in_the_cell": {"B": 14, "O": 64, "P": 10, "Si": 9}, "density_g_per_cm3": 2.313, "youngs_modulus_gpa": 51.895, "mean_coordination": 3.727, "mean_bond_length_angstrom": 1.51, "formation_energy_ev_per_atom": -2.547, "bulk_modulus_gpa": 32.165, "shear_modulus_gpa": 21.077, "failures": [], "structure_from_the_learned_potential": {"cubic_cell_side_angstrom": 10.748, "positions_angstrom": {"B": [[2.259, 1.314, 4.184], [2.629, 5.194, 3.769], [4.494, 3.643, 8.871], [10.314, 1.232, 0.918], [7.747, 5.494, 2.828], [9.797, 4.265, 9.234], [3.27, 9.415, 1.281], [7.723, 7.668, 4.318], [1.27, 3.209, 3.025], [6.89, 10.671, 6.969], [4.388, 8.265, 2.995], [5.273, 5.103, 0.048], [2.41, 9.811, 8.062], [9.311, 6.851, 6.099]], "O": [[2.942, 7.14, 6.318], [1.815, 8.839, 4.847], [5.767, 8.39, 9.505], [4.942, 2.67, 8.076], [4.444, 5.075, 6.577], [0.423, 1.665, 7.261], [3.652, 9.36, 2.582], [3.921, 5.004, 3.448], [2.177, 10.247, 1.055], [1.102, 5.232, 8.053], [4.951, 4.357, 1.13], [8.283, 2.299, 3.327], [10.114, 0.284, 1.894], [5.102, 7.525, 2.16], [2.16, 6.485, 4.052], [7.227, 3.663, 7.022], [6.26, 9.51, 7.338], [3.354, 6.274, 8.581], [5.061, 2.65, 3.083], [7.291, 0.648, 1.407], [9.605, 8.764, 8.435], [0.607, 1.117, 10.745], [9.29, 3.21, 5.417], [7.571, 10.628, 5.763], [5.305, 4.448, 9.578], [6.541, 9.08, 0.936], [9.082, 7.633, 0.095], [5.632, 2.18, 5.605], [3.849, 8.695, 0.3], [8.895, 5.596, 6.379], [10.505, 7.337, 6.523], [6.564, 4.807, 3.207], [2.191, 10.589, 9.337], [1.504, 8.713, 8.024], [9.573, 3.651, 8.073], [4.193, 7.895, 4.336], [3.529, 0.994, 4.574], [0.085, 3.783, 10.083], [3.851, 9.37, 8.104], [5.187, 7.384, 7.337], [5.555, 6.42, 0.031], [8.373, 10.588, 3.474], [1.981, 5.362, 10.466], [3.088, 3.801, 8.895], [8.951, 4.765, 3.478], [6.823, 8.772, 4.198], [8.369, 10.114, 10.318], [0.234, 9.404, 10.519], [1.371, 3.69, 1.497], [5.899, 0.249, 3.903], [2.312, 10.72, 6.967], [5.955, 0.266, 10.084], [10.61, 5.675, 0.993], [7.788, 6.841, 3.309], [10.684, 10.08, 6.418], [7.985, 5.51, 1.39], [9.314, 2.129, 0.962], [10.62, 2.878, 3.307], [6.884, 1.079, 7.62], [2.075, 2.06, 3.07], [1.646, 4.295, 3.826], [8.465, 7.712, 5.45], [9.02, 5.287, 9.7], [1.182, 0.927, 4.952]], "P": [[7.178, 10.253, 4.314], [1.319, 10.505, 10.551], [5.204, 8.753, 8.184], [0.951, 0.563, 6.465], [2.713, 7.704, 4.831], [0.795, 4.578, 0.453], [4.022, 6.355, 7.118], [9.291, 3.347, 3.864], [6.943, 10.435, 0.239], [2.282, 5.12, 8.891]], "Si": [[9.077, 6.049, 0.392], [4.984, 1.59, 4.27], [8.763, 4.048, 6.741], [9.467, 8.956, 10.018], [0.062, 8.715, 7.306], [8.658, 1.059, 2.235], [6.177, 2.454, 7.087], [5.345, 7.962, 0.521], [5.159, 4.239, 2.73]]}}, "structure_relaxed_by_dft": {"cubic_cell_side_angstrom": 10.765, "positions_angstrom": {"B": [[2.262, 1.308, 4.185], [2.65, 5.201, 3.78], [4.487, 3.658, 8.873], [10.345, 1.244, 0.922], [7.761, 5.501, 2.822], [9.814, 4.257, 9.24], [3.271, 9.423, 1.291], [7.733, 7.676, 4.304], [1.269, 3.215, 3.029], [6.893, 10.684, 6.984], [4.405, 8.292, 3.012], [5.274, 5.119, 0.058], [2.412, 9.823, 8.075], [9.31, 6.858, 6.106]], "O": [[2.96, 7.149, 6.331], [1.825, 8.845, 4.868], [5.767, 8.406, 9.528], [4.956, 2.68, 8.091], [4.463, 5.094, 6.606], [0.441, 1.674, 7.255], [3.666, 9.388, 2.592], [3.947, 5.014, 3.474], [2.161, 10.235, 1.057], [1.082, 5.257, 8.076], [4.952, 4.375, 1.144], [8.301, 2.315, 3.327], [10.134, 0.294, 1.901], [5.118, 7.55, 2.174], [2.189, 6.498, 4.069], [7.235, 3.665, 7.031], [6.25, 9.534, 7.371], [3.343, 6.287, 8.592], [5.079, 2.656, 3.097], [7.322, 0.645, 1.398], [9.619, 8.777, 8.439], [0.624, 1.115, 0.0], [9.288, 3.22, 5.42], [7.558, 10.622, 5.769], [5.271, 4.466, 9.604], [6.551, 9.105, 0.941], [9.105, 7.634, 0.077], [5.64, 2.166, 5.622], [3.851, 8.699, 0.309], [8.908, 5.6, 6.393], [10.509, 7.36, 6.515], [6.587, 4.802, 3.213], [2.188, 10.589, 9.359], [1.501, 8.724, 8.029], [9.591, 3.647, 8.077], [4.203, 7.924, 4.357], [3.537, 0.993, 4.57], [0.087, 3.778, 10.095], [3.852, 9.375, 8.125], [5.186, 7.402, 7.369], [5.575, 6.435, 0.042], [8.385, 10.625, 3.487], [1.987, 5.338, 10.476], [3.077, 3.818, 8.859], [8.972, 4.775, 3.48], [6.844, 8.796, 4.17], [8.376, 10.115, 10.331], [0.22, 9.432, 10.526], [1.354, 3.692, 1.5], [5.916, 0.254, 3.909], [2.315, 10.734, 6.979], [5.974, 0.26, 10.098], [10.63, 5.676, 0.973], [7.791, 6.85, 3.294], [10.708, 10.104, 6.432], [8.002, 5.506, 1.382], [9.348, 2.151, 0.966], [10.636, 2.896, 3.333], [6.9, 1.079, 7.63], [2.064, 2.056, 3.072], [1.66, 4.306, 3.822], [8.454, 7.708, 5.451], [9.038, 5.279, 9.71], [1.191, 0.913, 4.961]], "P": [[7.19, 10.273, 4.314], [1.318, 10.513, 10.57], [5.206, 8.771, 8.211], [0.961, 0.563, 6.471], [2.727, 7.716, 4.851], [0.791, 4.57, 0.446], [4.032, 6.371, 7.141], [9.305, 3.362, 3.873], [6.96, 10.45, 0.237], [2.271, 5.131, 8.893]], "Si": [[9.089, 6.05, 0.38], [4.994, 1.592, 4.279], [8.772, 4.053, 6.751], [9.477, 8.964, 10.023], [0.058, 8.726, 7.308], [8.678, 1.074, 2.238], [6.188, 2.454, 7.102], [5.358, 7.977, 0.526], [5.176, 4.246, 2.74]]}}, "run_times": ["melt and quench on the learned potential PET-MAD-S 1.6 (with VASP's single points, to correct its pressure), 6 runs (97 to 99 atoms): 4,687 to 9,972 s each on 4 vCPUs (AMD EPYC).", "r²SCAN+rVV10 relaxation in VASP, 6 runs (97 to 99 atoms): 243 to 1,119 s each on 16 vCPUs (AMD EPYC, Intel Xeon).", "r²SCAN response to a field in VASP, 4 runs (97 to 99 atoms): 962 to 1,673 s each on 16 vCPUs (AMD EPYC).", "r²SCAN response to a field in VASP (again, by damped steps, as the Born charges had missed their sum rule), 2 runs (97 atoms): 2,009 to 2,806 s each on 16 vCPUs (AMD EPYC).", "r²SCAN+rVV10 force constants in VASP, 4 runs (97 to 99 atoms): 542 to 876 s each on 16 vCPUs (AMD EPYC, Intel Xeon).", "r²SCAN+rVV10 elastic constants in VASP, 6 runs (97 to 99 atoms): 725 to 1,118 s each on 16 vCPUs (AMD EPYC).", "HSE06 levels in VASP, 4 runs (97 to 99 atoms): 108 to 166 s each on 16 vCPUs (AMD EPYC, Intel Xeon).", "r²SCAN optical spectrum in VASP, 4 runs (97 to 99 atoms): 370 to 630 s each on 16 vCPUs (AMD EPYC, Intel Xeon)."]}